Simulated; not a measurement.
{"formula": "ZrBi", "space_group": "Cmcm", "property": "core-level shift in X-ray photoemission", "of": {"line": "Bi 4f", "reference": "bismuth, in space group 166"}, "method": {"name": "r²SCAN without spin–orbit coupling, with a core electron lifted to the Fermi level on one atom in a supercell of 60 atoms, and the valence electrons relaxed (ΔSCF). Our own script subtracts the reference crystal's result", "program": "VASP 6.6.1", "known_error": "In our tests on 43 lines of metals it missed the measured shifts by 0.3 eV on average, and Pd's and Pt's in intermetallics were about 0.6 too high."}, "notes": ["The sites of Bi are numbered as the structure lists them, and a value without a site is the mean over its atoms.", "A positive shift is a higher binding energy than the reference's. The initial-state part is from the level's depth in the ground state, and the screening part is positive where the hole is screened less well than in the reference. Satellites, vibrations and surfaces are left out.", "The level's depth is from the crystal's own cell, and the screening part from two runs of the supercell with the same settings, with the hole and without. There the hole's atom is a species of its own, and the others may have softer PAW files.", "The reference was calculated at its measured structure."], "caution": "Some of these results are doubtful; see the notes after them.", "structure": {"cell": {"a": 3.883, "b": 10.844, "c": 14.461}, "sites": [["Zr", "4c", 0, 0.1122, 0.25], ["Zr", "8f", 0, 0.4287, 0.109], ["Bi", "4c", 0, 0.8261, 0.25], ["Bi", "8f", 0, 0.141, 0.0499]], "relaxed_in": "r²SCAN", "starting_structure": "a measured one from the Crystallography Open Database"}, "values": {"binding_energy_from_the_fermi_level_eV": 156.37, "binding_energy_shift_eV": -0.63, "initial_state_part_eV": -0.52, "screening_part_eV": -0.11, "binding_energy_from_the_fermi_level_by_site_eV": {"Bi1": 156.41, "Bi2": 156.35}, "binding_energy_shift_by_site_eV": {"Bi1": -0.59, "Bi2": -0.65}, "initial_state_part_by_site_eV": {"Bi1": -0.52, "Bi2": -0.51}, "screening_part_by_site_eV": {"Bi1": -0.06, "Bi2": -0.14}, "counted_from": "the Fermi level", "reference_counted_from": "the Fermi level"}, "ground_state": {"method": "r²SCAN", "program": "our DFT code", "energy_above_hull_meV_per_atom": 0, "magnetic_order": "none"}, "notes_on_the_results": {"notes": ["In the supercell of the reference, bismuth, the hole raises the Fermi level by 0.3 eV, so these energies may all be too low by up to that much."]}, "run_times": {"this_property": ["VASP, r²SCAN ground state with its core levels, 2 runs: 60 s (2 atoms, 15×15×15 k-mesh) and 6.3 min (12 atoms, 300 k-points) on 16 vCPUs (AMD EPYC).", "VASP, r²SCAN ΔSCF core-level binding energy from a ground state and a core-hole run, 3 runs (3×3×3 k-mesh): from 3.5 min (32 atoms) to 25 min (60 atoms) on 16 vCPUs, summing to 49 min.", "Together these used 15 vCPU-hours.", "Its runs, timed or not, include those on its reference."]}}